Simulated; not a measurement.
{"film": "amorphous In–Ga oxide (In:Ga = 1:2)", "defect": "one added H", "method": "Plane-wave PAW DFT in VASP 6.6.1, with the potentials In_d, Ga_d_GW, Zn, O and H, at 450 eV, in a periodic amorphous cell of about 72 metal atoms, made self-consistent at the one k-point (¼, ¼, ¼). Each run begins with a rough one in PBEsol, which in a charged cell gives a BRMIX warning, as it starts from neutral atoms. Every run is a single point at a structure that r²SCAN relaxed in our DFT code, in a cell that a learned potential had quenched. A defect's structure is a minimum from a search about one site. It needn't be the lowest there, nor its charge the stable one. The cell has one defect for about 100 O, and a uniform background cancels any charge. Its O are matched to the perfect film's by the least movement, which also names any vacant site, and a distance from the defect is from the nearest of that site and its H. The O K edge is the absorption of X-rays by one O's 1s electron, in the dipole approximation, as the mean of three polarisations. The cell is made self-consistent, without spin, with a whole 1s electron or half of one taken from that O and from the cell, in the meta-GGA r²SCAN or LAK. With that density held, the empty levels are found at four special k-points. A line's energy is its level, plus the cost in total energy of the whole hole in the same functional, plus one constant for each method, which puts crystalline ZnO's highest peak at 537.6 eV, the median of seven published spectra, which span 1.1 eV. Lines are Gaussians, 1 eV wide at half height, and there are no vibrations or excitations of a second electron. Everything is for 528 to 548 eV. The edge is where the cross-section first reaches 0.25 Mb, the mean energy is weighted by it, and a peak is a maximum that stands out by 3% of the highest. An initial-state shift is the depth of r²SCAN's 1s level with no hole, less the mean in the perfect cell. For that, the levels of the half of the atoms that lie furthest from the defect are aligned with the perfect cell's. The O is the hydroxyl's, or at a vacancy the one within 4 Å whose level the vacancy changes most, up or down. It's compared with the O at the same site of the perfect film. A film's spectrum would be the mean over all its O. The initial-state shifts aren't corrected for the charged defect's periodic images or background. In, Ga and Zn count as bonded to O within 2.65, 2.35 and 2.5 Å, and to H within 2.45, 2.2 and 2.25, and H to O within 1.3.", "film's_making": "The film is modelled by 8 cubic, periodic and stoichiometric cells of 180 atoms, with no surface and no hydrogen of their own. A learned potential cooled each from a melt, at 10 K/ps from 1,900 to 700 K, at no pressure. r²SCAN relaxed the cells to zero pressure, though a cube keeps a shear stress of about 1 GPa, and aged them: it put a vacancy (neutral, and +2) or a proton at each O, or a hydride beside each metal atom, relaxed, undid that and relaxed again, and kept any form that was over 0.04 eV lower with no O–O or metal–metal bond. A wider search can still find lower ones. A sputtered or ALD film isn't made so, and its structure may differ.", "known_errors": "At three sites in r²SCAN with a whole hole, a 3×3×3 mesh in place of the four k-points changed the cross-section by 1% on average, and moved the edge and peaks by at most 0.1 eV, though a faint peak can come or go. No larger cell was tried, and no second code has repeated a spectrum.", "lab_check": "Six measured peaks of crystalline β-Ga₂O₃, In₂O₃ and Mg(OH)₂ were compared with our nearest ones. On the scale that we had fixed beforehand, from the highest peaks of ZnO and MgO, r²SCAN's with a whole hole were 1.0 eV off on average, or 30% of the peaks' spacing, which misses our bar of 15%. That matched different peaks of MgO, so after seeing the spectra we set the scale here on ZnO alone. On it the miss is 0.5 eV (15%) with a whole hole in either functional, which is no fresh test. Half a hole does as well on the oxides, but gives no separate first peak in the hydroxide. The heights weren't checked, and we found no measured spectrum of a film like these or of a defect.", "series": "O K edges: added H atoms in amorphous In–Ga oxide (In:Ga = 1:2)", "cell": {"name": "cell 7, site 131", "atoms_with_no_defect": "In24 Ga48 O108", "side_Å": 13.11, "film's_density_g/cm³": 5.82}, "charge": "+1", "hydrogen_is": "a hydroxyl", "atoms_within_4_Å_of_the_defect_or_described_below,_by_their_numbers_in_this_cell,_xyz_in_Å": "H 180: 0.00 0.00 0.00; O 134: -0.30 0.46 -0.83; O 131: 0.74 -1.07 1.08; Ga 38: 1.50 1.01 -1.43; O 111: -0.61 1.40 1.97; O 147: -1.87 -1.68 0.01; In 0: -1.67 1.93 0.08; O 107: 2.13 -0.71 -1.32; In 3: -0.79 -1.69 -1.83; Ga 63: -0.95 -1.89 1.61; Ga 43: 1.80 -2.01 -0.07; O 118: 1.94 2.16 -0.08; In 15: 1.25 0.15 2.71; O 141: 0.52 -3.14 -0.80; O 171: -0.68 -0.81 3.20; O 72: -3.10 0.84 1.13; Ga 25: -2.15 0.38 2.76; O 75: 1.00 2.04 -2.86; O 159: -1.29 -0.48 -3.46; O 116: -0.78 3.74 -0.43; Ga 61: 0.97 3.76 0.23", "O": "atom 134", "is": "a hydroxyl's O", "neighbours_(and_how_many_O_each_metal_has)": "Ga at 1.97 Å (4 O), In at 2.21 Å (6 O), In at 2.42 Å (6 O); H at 0.995 Å", "from_the_defect_Å": 1.0, "in_the_perfect_film": "Ga at 1.84 Å (4 O), In at 2.07 Å (5 O), In at 2.16 Å (6 O)", "moved_from_there_Å": 0.35, "initial-state_shift_in_r²SCAN_eV": 0.94, "of_which_the_change_from_the_perfect_film_eV": 1.24, "absorption_in_the_perfect_film": {"cross-section_in_Mb_at_every_0.5_eV_from_528_eV": {"r²SCAN, whole hole": "0.00 0.00 0.00 0.00 0.00 0.00 0.03 0.10 0.28 0.51 0.78 0.96 0.96 0.88 0.69 0.59 0.70 0.79 0.85 0.89 0.76 0.62 0.64 0.68 0.64 0.60 0.54 0.46 0.41 0.36 0.34 0.33 0.34 0.36 0.33 0.30 0.30 0.29 0.28 0.29 0.33", "r²SCAN, half a hole": "0.00 0.00 0.00 0.00 0.00 0.02 0.07 0.16 0.27 0.42 0.64 0.83 0.98 0.95 0.74 0.68 0.76 0.81 0.91 1.06 0.97 0.84 0.86 0.89 0.85 0.78 0.69 0.61 0.53 0.47 0.43 0.40 0.42 0.42 0.39 0.37 0.34 0.32 0.31 0.34 0.39", "LAK, whole hole": "0.00 0.00 0.00 0.00 0.00 0.01 0.03 0.11 0.28 0.51 0.78 0.95 0.94 0.86 0.69 0.60 0.71 0.78 0.82 0.82 0.71 0.60 0.63 0.67 0.62 0.56 0.50 0.45 0.41 0.36 0.34 0.33 0.34 0.35 0.32 0.29 0.29 0.29 0.28 0.29 0.33"}, "peaks_in_eV_(and_Mb)": {"r²SCAN, whole hole": "533.7 (0.97), 537.4 (0.89), 539.5 (0.68), 544.5 (0.36)", "r²SCAN, half a hole": "534.2 (1.01), 537.6 (1.06), 539.4 (0.89)", "LAK, whole hole": "533.6 (0.96), 537.3 (0.83), 539.4 (0.67)"}, "edge_eV": {"r²SCAN, whole hole": 531.94, "r²SCAN, half a hole": 531.92, "LAK, whole hole": 531.92}, "mean_energy_eV": {"r²SCAN, whole hole": 538.43, "r²SCAN, half a hole": 538.75, "LAK, whole hole": 538.4}}, "absorption_with_the_defect": {"cross-section_in_Mb_at_every_0.5_eV_from_528_eV": {"r²SCAN, whole hole": "0.00 0.00 0.00 0.00 0.00 0.00 0.00 0.00 0.00 0.01 0.05 0.17 0.37 0.59 0.77 0.78 0.80 0.87 1.04 1.18 1.13 1.28 1.43 1.37 1.21 0.94 0.68 0.55 0.49 0.44 0.39 0.36 0.35 0.36 0.38 0.39 0.36 0.31 0.27 0.25 0.23", "r²SCAN, half a hole": "0.00 0.00 0.00 0.00 0.00 0.00 0.00 0.00 0.01 0.04 0.09 0.19 0.32 0.51 0.68 0.72 0.74 0.67 0.67 0.71 0.74 0.91 1.15 1.33 1.60 1.84 1.54 1.14 0.86 0.68 0.55 0.49 0.47 0.48 0.49 0.49 0.45 0.40 0.36 0.31 0.28", "LAK, whole hole": "0.00 0.00 0.00 0.00 0.00 0.00 0.00 0.00 0.00 0.01 0.04 0.14 0.32 0.55 0.75 0.80 0.80 0.88 1.05 1.21 1.15 1.20 1.36 1.32 1.18 0.93 0.68 0.55 0.49 0.44 0.40 0.37 0.36 0.36 0.38 0.39 0.36 0.31 0.27 0.24 0.23"}, "peaks_in_eV_(and_Mb)": {"r²SCAN, whole hole": "539.0 (1.43)", "r²SCAN, half a hole": "535.9 (0.74), 540.5 (1.84)", "LAK, whole hole": "537.5 (1.21), 539.1 (1.36)"}, "edge_eV": {"r²SCAN, whole hole": 533.73, "r²SCAN, half a hole": 533.77, "LAK, whole hole": 533.83}, "mean_energy_eV": {"r²SCAN, whole hole": 539.47, "r²SCAN, half a hole": 540.19, "LAK, whole hole": 539.51}}, "change_from_the_perfect_film_eV": {"edge": {"r²SCAN, whole hole": 1.79, "r²SCAN, half a hole": 1.85, "LAK, whole hole": 1.9}, "mean energy": {"r²SCAN, whole hole": 1.04, "r²SCAN, half a hole": 1.44, "LAK, whole hole": 1.11}}, "run_times": ["r²SCAN ground state, with core levels and field gradients, in VASP, 2 runs (180 to 181 atoms): 566 to 735 s each on 16 vCPUs (AMD EPYC, Intel Xeon).", "r²SCAN single point with a core hole, and its absorption at that density, in VASP, 2 runs (180 to 181 atoms): 3,051 to 3,475 s each on 16 vCPUs (AMD EPYC).", "r²SCAN single point with half a core hole, and its absorption at that density, in VASP, 2 runs (180 to 181 atoms): 2,702 to 3,229 s each on 16 vCPUs (AMD EPYC).", "LAK single point with a core hole, and its absorption at that density, in VASP, 2 runs (180 to 181 atoms): 2,492 to 2,772 s each on 16 vCPUs (AMD EPYC, Intel Xeon).", "LAK ground state, with core levels and field gradients, in VASP, 2 runs (180 to 181 atoms): 744 to 935 s each on 16 vCPUs (Intel Xeon)."]}